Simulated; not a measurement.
{"formula": "HgCdSeS", "space_group": "R3m", "property": "point defect", "of": {"defect": "F on Se's site"}, "method": {"name": "r²SCAN+rVV10 supercell at one k-point, searched from several starting structures in PBEsol, corrected for its size, and set against HSE06's band edges", "program": "VASP 6.6.1, with our DFT code for the band edges and the permittivity, and pydefect 0.10.1 for the correction"}, "notes": ["Charges from +1 to −1 were calculated, in a supercell of 48 atoms whose images lie 11.2 Å apart. There, at one mean-value k-point, away from Γ, VASP relaxed twelve defect structures with PBEsol, and then, with r²SCAN+rVV10, the best at each charge that the defect held. A relaxation stops, often at its first step in the second functional, once it is predicted to gain under 4 meV more in the first or 8 meV in the second, and that gain is counted. One that runs out of steps may have up to 50 meV left. The size correction (after Kumagai and Oba) uses a static permittivity of 13.1 to 15.6 by axis, from our DFT code's perturbation theory with r²SCAN. That functional gives this crystal a direct gap of only 0.21 eV, so the permittivity is a rough one, from a coarse k-mesh that avoids the points of high symmetry.", "F₂ is taken as no richer than at 1000 K and 1 bar, and all else is at 0 K.", "The remaining notes are on the crystal's structure and ground state.", "The ground state's two gaps alone don't show whether spin–orbit coupling has inverted the bands."], "caution": "Some of these results are doubtful; see the notes after them.", "values": {"host_band_gap_eV": 0.69, "stable_charges": [1, 0], "transition_levels": [{"charges": "+1/0", "above_valence_band_eV": 0.69, "below_conduction_band_eV": 0.01, "kind": "shallow donor"}], "formation_energy_with_fermi_level_at_valence_band_top_eV": {"+1": 0.41, "0": 1.09, "-1": 2.31}, "formation_energy_with_fermi_level_in_mid_gap_eV": 0.75, "growth_for_these_energies": {"favours_the_defect": "most", "chemical_potentials_from_elements_at_0_K_eV": {"F": -3.25, "Se": -0.51}, "in_equilibrium_with": ["the phases into which the crystal would decompose, in its place", "elemental Hg", "solid CdS from the Materials Project", "solid HgSe from the Materials Project", "solid CdF₂ from the Materials Project", "solid HgS from the Materials Project"]}}, "structure": {"cell": {"a": 4.239, "c": 20.782}, "sites": [["Hg", "3a", 0, 0, 0], ["Cd", "3a", 0, 0, 0.4917], ["Se", "3a", 0, 0, 0.6192], ["S", "3a", 0, 0, 0.1227]], "relaxed_in": "r²SCAN+rVV10", "starting_structure": "a calculated one from the Alexandria database"}, "ground_state": {"method": "r²SCAN+rVV10", "program": "our DFT code", "energy_above_hull_meV_per_atom": 37, "magnetic_order": "none"}, "notes_on_the_results": {"notes": ["Aligned by the mean electrostatic potential, HSE06's valence-band top lies 0.26 eV below r²SCAN+rVV10's, and its conduction-band bottom 0.27 eV above r²SCAN+rVV10's, whose gap is 0.16 eV with the supercell's settings. These values leave out spin–orbit coupling, which narrows the ground state's gap by 0.08 eV. Unless it is said below, a deep level stays put while those edges move, so its depth changes by that edge's shift.", "The level (+1/0) is shallow: no deeper state of its electron was found by a search that began in PBEsol, and a hydrogen-like model with a calculated band mass of 0.07 free-electron masses binds it by under 0.01 eV. No negative state was found to be stable in the gap (though the crossing (+1/−1) lies only 0.26 eV inside the conduction band).", "At a charge of +1, it has 1 Cd at 2.21 Å and 2 Hg at 2.59 to 2.62 Å, where Se had 3 Hg at 2.64 Å and 1 Cd at 2.65 Å (of which 1 Hg is now 3.49 Å away), and lies 0.4 Å off the site.", "At a charge of −1 it or the atoms near it can rearrange, but the best such structure that was found misses being stable by 0.52 eV where it comes nearest: it has 1 Cd at 2.15 Å and 1 Hg at 2.43 Å, where Se had 3 Hg at 2.64 Å and 1 Cd at 2.65 Å (of which 2 Hg are now 2.92 to 2.96 Å away), and lies 1.3 Å off the site, and 2 Hg atoms have moved 0.8 to 0.9 Å towards the defect's site.", "These energies put the crystal 37 meV per atom above its competing phases of other formulas, so it is taken as level with them, which narrows the chemical potentials' range or fixes them.", "At a charge of −1 the extra electrons spread widely from each of the search's usual starting structures that settled in PBEsol, whose conduction band lies too low. So four distorted starting structures were relaxed again at a k-point where that band lies 0.64 eV higher. The lowest structure that kept those electrons localised was relaxed in r²SCAN+rVV10 at the usual k-point, and kept them there too.", "With so narrow a gap in r²SCAN the bands are far from parabolic, so the band mass is rough, and so is a shallow level's depth. Only the nearest neighbours are listed, so longer bonds may be left out.", "The remaining notes are on the crystal's structure and ground state.", "In r²SCAN+rVV10, a gap as narrow as this crystal's is often half the real one, or less."], "on_the_method": {"known_error": "Twenty donors' levels were 0.15 eV from measured ones on average, but the seven deeper than 0.1 eV were 0.4 off and the worst 1.4; formation energies were 0.5 eV off for Schottky and Frenkel pairs, nearly all in halides, and a like calculation of neutral oxygen vacancies was 0.8 eV off."}}, "run_times": {"this_property": ["Our DFT code, r²SCAN single point, 2 runs (4 atoms): 6 s (108 k-points) and 12 s (392 k-points) on 4 vCPUs (AMD EPYC).", "Our DFT code, r²SCAN single point with band energies, 4 runs (4 atoms, 242 k-points): from 7 s (bands at 12 k-points) to 20 s (bands at 150 k-points) on 4 vCPUs (AMD EPYC), summing to 45 s.", "Our DFT code, HSE06 single point with band energies, 2 runs (4 atoms, 196 k-points): 29 s (bands at 1 k-point) and 58 s (bands at 3 k-points) on 16 vCPUs (AMD EPYC).", "Our DFT code, r²SCAN single point with band energies (4 atoms, 196 k-points, bands at 4 k-points): 8 s on 4 vCPUs (Intel Xeon Platinum 8488C).", "Our DFT code, r²SCAN DFPT permittivity and Born charges with their ground state (4 atoms, 108 k-points): 4.6 min on 4 vCPUs (Intel Xeon Platinum 8259CL).", "Our DFT code, r²SCAN DFPT Γ-point phonons with their ground state (4 atoms, 108 k-points): 3.9 min on 4 vCPUs (Intel Xeon 6975P-C).", "pydefect, finite-size charge corrections, 11 runs: 2 to 3 s each on 4 vCPUs (AMD EPYC), summing to 29 s.", "Its runs, timed or not, include those on the perfect crystal, and any on an element, but not those behind its hull of competing phases."]}}